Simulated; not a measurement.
{"formula": "Hf2MoB2", "space_group": "Immm", "property": "optical response and colour of a metal", "method": {"name": "r²SCAN", "program": "dft", "known_error": "In our tests on 21 metals, its reflectance near 633 nm missed the measured one by 4 percentage points in the median, but by 19 to 28 in copper, TiN and AuAl₂, and in an earlier test by 38 in VN."}, "notes": ["The spectrum is that of independent particles, without local fields or spin–orbit coupling. The free electrons' damping isn't calculated, but taken as 0.1 eV. The transitions between bands are smeared by 0.1 eV, and their lifetimes, which would smooth peaks and dips, are left out.", "A reflectance is a flat surface's at normal incidence, and the colour is that of its mirror reflection in daylight. They and ε are means over polarisations. The film is free-standing and has that mean ε, and the sunlight is AM1.5G. The sphere is far smaller than the wavelength, and a value for a range is a mean over photon energy.", "The lowest plasmon is taken as the first energy at which ε₁ rises through zero with an ε₂ under 2, or under 5 if that zero is sharp. The strongest peak of energy loss can lie far higher. Over 8 eV ε₁ often grazes zero, so the plasmon can be many eV wide, and another zero could have counted. Its energy hasn't been tested against measurement."], "caution": "The crystal's structure or ground state is in some doubt; see the notes after the results.", "structure": {"cell": {"a": 3.345, "b": 5.169, "c": 7.727}, "sites": [["Hf", "4i", 0, 0, 0.2851], ["Mo", "2b", 0, 0.5, 0.5], ["B", "4g", 0, 0.3244, 0]], "relaxed_in": "r²SCAN", "starting_structure": "a calculated one from the Alexandria database"}, "values": {"unscreened_plasma_energy_of_free_electrons_eV": 5.03, "least_unscreened_plasma_energy_over_polarisations_eV": 4.8, "polarisation_of_plasmon_and_onset": "none, as they are those of the mean ε", "lowest_plasmon_eV": 21.36, "interband_onset_eV": null, "reflectance_percent": {"450 nm": 55, "550 nm": 51, "633 nm": 55, "650 nm": 55}, "permittivity_at_633_nm": {"ε1": -1.0, "ε2": 20}, "interband_ε2": {"0.5 eV": 74, "0.75 eV": 48, "1 eV": 34, "1.25 eV": 28, "1.5 eV": 25, "2 eV": 20, "3 eV": 14, "5 eV": 8.7}, "plasmonic_quality_−ε1/ε2_at_633_nm": 0.05, "colour_CIELAB": {"L*": 77, "a*": 3, "b*": -1, "C*": 3}, "sunlight_absorbed_by_an_opaque_piece_percent": 39, "daylight_through_a_10_nm_film_percent": 23, "width_of_hyperbolic_range_eV": 0.0, "absorption_of_a_small_sphere_in_water_um2_per_um3": {"400 to 700 nm": 14, "700 to 1350 nm": 5.2}, "mean_interband_ε2_from_800_to_2500_nm": 39}, "ground_state": {"method": "r²SCAN", "program": "dft", "energy_above_hull_meV_per_atom": 72, "magnetic_order": "none"}, "notes_on_the_results": {"notes": ["The free electrons' plasma energy is 5.03 eV (4.8 along a, 5.1 along b and 5.2 along c). The mean ε₁ first rises through zero at 2.15 eV, but with an ε₂ of 19 that is too damped to count as a plasmon. The lowest zero that is sharp, or has little loss, is the plasmon at 21.36 eV.", "The mean ε₂ of the transitions between bands is already over 1 at 0.3 eV, the lowest energy that is looked at, so no onset is given. A clear window, in which it stays under 1 just above the plasmon, is looked for only where the plasmon lies under 5 eV.", "At 633 nm, by axis, ε is −2.4 + 16i along a, −0.92 + 22i along b and 0.31 + 23i along c. Depending on the polarisation, it reflects 53% along a, 56% along b and 56% along c, a contrast of 3 points.", "The absorption of a small sphere of it in water has no strong, clear peak between 0.5 and 5 eV, but rises to 49 μm² per μm³ by 5 eV. The sphere's plasmon needs ε₁ near −3.5 and a small ε₂.", "From 5.57 eV to 8 eV, the highest that is looked at, ε₁ is negative for one polarisation and positive for another, and that is the widest of several such stretches. But to count as hyperbolic it has to be larger in size than ε₂ in both, and no such range is 0.05 eV wide. Within that stretch it comes nearest at 7.56 eV, where ε is 2.1 + 5.6i along a, 0.83 + 7.7i along b and −1.6 + 7.9i along c.", "The remaining notes are on the crystal's structure and ground state.", "Another structure of this formula, one built by analogy with a form of Hf₂MoSi₂, in space group P4/mbm, lies 44 meV per atom below the crystal."]}, "run_times": {"this_property": ["r²SCAN single point with independent-particle optics (5 atoms, 864 k-points, 432-point k-mesh for the optics, 74 bands, k·p interpolation between the k-points): 60 s on 4 vCPUs (Intel Xeon)."]}}